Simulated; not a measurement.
{"formula": "BaV6S8", "space_group": "R-3", "property": "electric field gradients and quadrupole couplings", "method": {"name": "r²SCAN", "program": "dft", "known_error": "In our tests on 74 crystals, none a known magnet or with a U, 83 quadrupole couplings lay typically 10% from the measured ones, but small ones can be far off, and in four salts with nearly degenerate d orbitals Fe's Mössbauer splittings were mostly 1.6 to 3 times too large."}, "notes": ["The gradients are for atoms at rest. Vzz is the tensor's principal value of largest size. A coupling is the size of eQVzz/h, for the isotope's tabulated quadrupole moment Q (Stone, IAEA, INDC(NDS)-0833, 2021). A site's number counts its element's sites in the structure's order.", "The gradients are those of the magnetic state, whose order, uneven filling of the orbitals or slight distortion can give a site a gradient or an asymmetry that the structure's symmetry forbids. Where it makes a site's atoms differ, the largest is given. An NQR line leaves out the hyperfine field of that order, which would split it.", "The remaining notes are on the crystal's structure and ground state.", "Without a U, r²SCAN can turn an insulating sulfide or selenide with moments into a metal, as r²SCAN did GaV₄S₈ in our tests, though most such metals had no gap in HSE06 either.", "r²SCAN can give a metal moments that are too large, or that the real one lacks, and can choose the wrong order.", "r²SCAN's large moments on V made several metals' volumes over 5% too large in our tests."], "caution": "Some of these results are doubtful; see the notes after them.", "values": {"sites": {"Ba": {"Vzz_1e21_V_per_m2": -9.64, "asymmetry": 0.0, "isotope": "137Ba", "quadrupole_coupling_size_MHz": 55.0, "highest_NQR_line_MHz": 27.5}, "V": {"Vzz_1e21_V_per_m2": -3.73, "asymmetry": 0.6, "Vzz_axis": "at 33° to its shortest bond (to S)", "isotope": "51V", "quadrupole_coupling_size_MHz": 4.69, "highest_NQR_line_MHz": 0.967}, "S1": {"Vzz_1e21_V_per_m2": 0.23, "asymmetry": 0.0, "isotope": "33S", "quadrupole_coupling_size_MHz": 0.394, "highest_NQR_line_MHz": 0.197}, "S2": {"Vzz_1e21_V_per_m2": -3.43, "asymmetry": 0.86, "isotope": "33S", "quadrupole_coupling_size_MHz": 5.75, "highest_NQR_line_MHz": 3.21}}}, "structure": {"cell": {"a": 9.323, "c": 11.518}, "sites": [["Ba", "3a", 0, 0, 0], ["V", "18f", 0.013, 0.1861, 0.3967], ["S", "6c", 0, 0, 0.2581], ["S", "18f", 0.0229, 0.3088, 0.5862]], "relaxed_in": "r²SCAN", "starting_structure": "a calculated one from the Alexandria database"}, "ground_state": {"method": "r²SCAN", "program": "dft", "energy_above_hull_meV_per_atom": 115, "magnetic_order": "antiferromagnetic"}, "notes_on_the_results": {"notes": ["By Löwdin's projections, V's d orbitals hold 3.82 electrons, and dxy + dx²−y² − (dxz + dyz)/2 − dz² is −0.16, with z along the axis of Vzz. These counts move charge from anions to cations, so they compare only between sites with like neighbours, and to about 0.03 electron. A positive imbalance makes Vzz more positive, but uneven p orbitals, which aren't counted, often outweigh it.", "At Ba, S1 and S2, a coarser mesh of k-points may change the gradient by up to a quarter, or by 0.04 × 10²¹ V/m² where it is small.", "Where the asymmetry is near 1, Vzz's sign and axis say little."]}, "run_times": {"this_property": ["r²SCAN single point with electric field gradients, 2 runs (15 atoms, spin-polarised): 62 s (324 k-points) and 1.7 min (686 k-points) on 16 vCPUs (AMD EPYC).", "r²SCAN single point (15 atoms, 324 k-points, spin-polarised): 63 s on 16 vCPUs (AMD EPYC).", "Together these used 61 vCPU-minutes."]}}